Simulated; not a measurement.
{"material": "amorphous SiO₂/largely crystalline HfO₂ with an oxide layer of 75% Ba and 25% Dy", "family": "dipole layers between amorphous silica and largely crystalline hafnia", "design": {"dopant": "Ba", "codopant": "Dy", "share": 25}, "added_cations_1e14_per_cm2": {"Ba": 5.44, "Dy": 1.81}, "method": "Learned potentials made this structure. NEP89 quenched the two films, and PET-MAD relaxed them, and then, with every mass set to 25 u, melted the middle of the stack at 5000 K, held it at 3200 K for 4.5 ps, cooled it to 1400 K in 9 ps and then to 100 K, and relaxed it. r²SCAN in our DFT code at 500 eV (PAW, Γ point, dipole correction) then relaxed it for up to 12 steps, towards 0.12 eV/Å. Atoms tagged 0 stayed where the potentials put them, and those tagged 2 moved as one body. The undoped stacks' and crystalline oxides' values were calculated beforehand in our DFT code, with the same PAW files. A threshold shift is the vacuum step of a blank, which is the same stack with a layer of HfO₂, less this stack's. The learned potential is poor for open 4f shells, so it melted Y in place of Dy, and only the DFT relaxation tells the two apart. There Dy is trivalent, with its 4f electrons held in the core, so their levels are left out of the gap.", "check_against_measurements": "This method missed its check: for six elements, differences between mean shifts were 0.32 V off, where 0.25 was allowed and predicting no change gives 0.44. That supports a large change's direction, and not its size. The other quantities are unchecked. No measured shift was compared for Ba. Measured with Dy alone, in other stacks: about −0.25 V from a 1 nm cap, of which an unknown share reached the interface (Van Elshocht et al., Journal of Vacuum Science and Technology B 27, 209, 2009).", "limits": "There is no silicon channel, gate metal or fixed charge, and the layer was put at the interface by hand. The potentials have no explicit long-range electrostatics. PET-MAD's energies favour large dipoles more than r²SCAN's do, so it probably exaggerates differences between layers. The slab's free faces can set its gap. The melt's height is fixed by an assumed volume for each oxide, which the added thickness mostly repeats.", "note": "This is one small glass. Its step scatters from glass to glass by 0.6 to 1.2 V, depending on the layer, so only the mean of many is a prediction. A state's shares are as our DFT code divides it among the atoms, and another division would give other shares.", "caution": "Some of these results are doubtful; see the notes after them.", "zero_of_the_shifts": "The blank only adds HfO₂ to HfO₂, which should shift nothing, yet its vacuum step lies 0.26 ± 0.05 V from that of the stack with no layer, for an unknown cause. So the zero of these shifts is unsure by about that much, and those from the blank were mostly more negative than the measured ones.", "threshold_shift_of_all_cells_V": {"mean": -1.202, "standard_error": 0.08, "cells": 128, "mean_from_the_stack_with_no_layer": -0.937}, "r2SCAN": {"vacuum_step_hafnia_less_silica_eV": -0.255, "slab_gap_eV": 4.086, "highest_filled_state_shares": {"O": 0.95, "Si": 0.0, "Hf": 0.05, "Ba": 0.0, "Dy": 0.0}, "lowest_empty_state_shares": {"O": 0.6, "Si": 0.04, "Hf": 0.17, "Ba": 0.12, "Dy": 0.07}, "threshold_shift_V": -1.128, "largest_force_left_eV_per_angstrom": 0.094, "dopants": {"Ba": {"effective_coordination_number": 5.32, "oxygen_bond_angstrom": 2.712, "share_of_its_oxygens_on_Si": 0.38, "share_of_its_oxygens_on_Hf": 0.62}, "Dy": {"effective_coordination_number": 5.53, "oxygen_bond_angstrom": 2.271, "share_of_its_oxygens_on_Si": 0.36, "share_of_its_oxygens_on_Hf": 0.64}}, "Si_O_Si_bridges": 44, "oxygens_on_one_Si": 8, "O_O_bonds": 0}, "structure_from_the_learned_potentials": {"cell_angstrom": [10.5, 10.5, 30.0], "elements": "O O O O O O O O Si O Si O O O Si O Si O O Si O Si O O Si Si Si O O O Si O O O Si O Si O O O Si O O O O O O O O Si Si Si Si O Si O O O O Si O O Si O Si O Si O O O Si Si Hf O O Hf Hf O O O O Hf O O O O O Hf O Hf O O O O Hf O O Hf O Hf O Hf O O O O O O Hf O O O O Hf Hf Hf O Hf O O Hf O O O Hf O Hf O O O Hf Hf O O Hf O Hf O O O Hf O Hf O O Ba Dy Ba O O Ba O O Ba O Ba O O Dy O Ba", "tags": "00101010110110110010100000011110010101010110100010100010111100111010101121212222121221211112112121121212221122221211212211212212212211211112121111111111111111111", "positions_angstrom": [[5.346, 7.885, 5.669], [6.791, 5.822, 6.069], [8.434, 9.711, 10.256], [0.037, 2.566, 6.885], [8.265, 7.054, 14.301], [3.437, 4.273, 8.304], [6.54, 5.889, 12.467], [1.665, 0.792, 5.916], [1.784, 8.918, 13.515], [7.665, 1.672, 10.52], [1.586, 2.216, 6.679], [7.365, 4.806, 10.205], [1.804, 10.358, 9.99], [2.336, 8.826, 7.415], [8.405, 0.652, 9.511], [1.58, 2.721, 10.093], [7.77, 0.373, 6.517], [4.191, 5.452, 6.045], [7.226, 3.322, 12.48], [1.474, 7.513, 7.891], [5.458, 1.53, 12.016], [8.383, 5.905, 6.339], [7.542, 0.557, 8.113], [5.347, 9.317, 7.865], [9.937, 8.491, 6.129], [5.214, 8.133, 8.98], [2.143, 9.734, 6.054], [9.009, 5.14, 12.257], [5.635, 7.457, 14.258], [3.983, 8.549, 9.983], [0.854, 1.223, 10.205], [5.153, 6.782, 8.064], [8.458, 3.424, 8.204], [2.967, 1.562, 12.428], [2.932, 2.97, 9.118], [0.503, 8.084, 14.012], [5.375, 6.476, 6.467], [7.234, 8.429, 12.315], [8.534, 5.994, 7.964], [2.236, 8.664, 11.939], [9.028, 3.075, 6.706], [7.669, 0.746, 13.097], [9.964, 5.013, 9.833], [8.937, 9.77, 6.218], [9.071, 7.272, 10.802], [9.098, 7.178, 5.592], [3.725, 9.862, 5.613], [1.899, 6.135, 7.112], [9.988, 1.059, 9.322], [8.52, 4.809, 9.074], [6.939, 7.191, 13.398], [2.922, 4.879, 6.873], [5.168, 9.394, 6.236], [10.449, 7.977, 7.583], [7.834, 8.328, 10.786], [0.84, 8.941, 5.35], [6.559, 7.951, 9.861], [0.397, 1.241, 11.772], [0.777, 6.098, 12.074], [1.448, 1.444, 12.996], [6.382, 10.398, 5.803], [2.355, 1.893, 8.065], [2.39, 8.856, 10.325], [4.118, 2.486, 10.079], [7.092, 1.762, 12.045], [8.192, 1.866, 6.009], [4.154, 2.496, 11.728], [2.261, 3.598, 6.081], [1.646, 7.614, 9.519], [8.988, 4.465, 5.854], [10.0, 5.954, 11.154], [7.467, 4.743, 11.829], [3.966, 2.379, 24.225], [9.261, 4.993, 16.245], [2.677, 4.132, 24.595], [5.669, 4.573, 19.289], [1.301, 4.131, 23.125], [0.179, 9.382, 22.829], [7.958, 5.875, 22.635], [7.953, 9.376, 22.634], [7.448, 5.56, 18.935], [3.963, 9.379, 24.226], [0.982, 1.303, 16.747], [5.432, 5.88, 22.828], [5.117, 7.63, 24.646], [6.554, 3.936, 20.985], [2.705, 9.38, 22.643], [1.524, 3.045, 15.919], [8.756, 0.719, 17.124], [4.84, 2.661, 17.054], [8.986, 0.445, 20.036], [7.923, 7.628, 24.587], [4.526, 6.019, 19.915], [6.514, 2.013, 16.101], [1.3, 7.632, 23.127], [1.012, 9.723, 18.734], [2.672, 0.63, 24.597], [7.651, 9.353, 20.476], [6.897, 7.53, 21.042], [3.969, 5.879, 24.223], [6.61, 0.65, 21.014], [6.552, 4.131, 23.12], [6.71, 2.425, 18.791], [10.363, 7.632, 24.65], [5.119, 4.13, 24.648], [2.675, 7.632, 24.599], [1.335, 5.202, 15.417], [1.506, 7.581, 20.97], [9.211, 9.379, 24.218], [2.708, 5.883, 22.642], [0.181, 2.382, 22.829], [5.427, 9.382, 22.83], [10.25, 7.624, 17.265], [9.213, 2.381, 24.219], [6.783, 0.254, 17.319], [10.346, 0.864, 18.476], [5.115, 0.631, 24.65], [2.667, 6.041, 20.428], [7.922, 0.632, 24.583], [10.362, 0.631, 24.647], [0.329, 3.686, 19.708], [1.073, 1.824, 19.796], [7.924, 4.133, 24.596], [6.868, 9.261, 18.662], [6.544, 0.632, 23.118], [7.955, 2.389, 22.635], [0.437, 7.91, 19.216], [0.184, 5.883, 22.834], [10.366, 4.129, 24.649], [5.921, 4.449, 17.17], [1.298, 0.631, 23.125], [9.213, 5.879, 24.221], [1.103, 3.898, 17.78], [10.179, 5.724, 19.251], [6.547, 7.631, 23.117], [1.761, 4.34, 20.942], [0.399, 5.735, 17.199], [4.693, 0.681, 17.607], [6.82, 9.57, 15.818], [2.707, 2.378, 22.643], [8.45, 6.008, 20.547], [5.429, 2.382, 22.83], [7.928, 2.299, 20.423], [9.28, 2.715, 18.736], [3.409, 2.781, 15.718], [2.692, 9.72, 16.791], [10.194, 6.038, 14.075], [3.86, 1.361, 20.373], [9.193, 4.006, 20.895], [1.373, 0.003, 13.786], [9.2, 10.105, 14.702], [4.123, 3.312, 18.84], [1.977, 6.636, 18.55], [5.304, 10.07, 13.815], [3.07, 8.657, 14.428], [7.184, 7.138, 16.8], [4.164, 3.945, 12.313], [0.947, 2.564, 14.031], [7.946, 3.368, 17.094], [9.216, 7.96, 20.221], [3.554, 6.005, 13.367]]}, "structure_after_r2SCAN": {"cell_angstrom": [10.5, 10.5, 30.0], "elements": "O O O O O O O O Si O Si O O O Si O Si O O Si O Si O O Si Si Si O O O Si O O O Si O Si O O O Si O O O O O O O O Si Si Si Si O Si O O O O Si O O Si O Si O Si O O O Si Si Hf O O Hf Hf O O O O Hf O O O O O Hf O Hf O O O O Hf O O Hf O Hf O Hf O O O O O O Hf O O O O Hf Hf Hf O Hf O O Hf O O O Hf O Hf O O O Hf Hf O O Hf O Hf O O O Hf O Hf O O Ba Dy Ba O O Ba O O Ba O Ba O O Dy O Ba", "tags": "00101010110110110010100000011110010101010110100010100010111100111010101121212222121221211112112121121212221122221211212211212212212211211112121111111111111111111", "positions_angstrom": [[5.346, 7.885, 5.669], [6.791, 5.822, 6.069], [8.438, 9.705, 10.239], [0.037, 2.566, 6.885], [8.326, 7.094, 14.27], [3.437, 4.273, 8.304], [6.576, 5.849, 12.533], [1.665, 0.792, 5.916], [1.84, 8.937, 13.489], [7.734, 1.697, 10.492], [1.586, 2.216, 6.679], [7.382, 4.801, 10.224], [1.839, 10.364, 9.919], [2.336, 8.826, 7.415], [8.435, 0.645, 9.499], [1.589, 2.715, 10.098], [7.77, 0.373, 6.517], [4.191, 5.452, 6.045], [7.314, 3.296, 12.494], [1.474, 7.513, 7.891], [5.524, 1.526, 11.949], [8.383, 5.905, 6.339], [7.542, 0.557, 8.113], [5.347, 9.317, 7.865], [9.937, 8.491, 6.129], [5.214, 8.133, 8.98], [2.143, 9.734, 6.054], [9.048, 5.152, 12.247], [5.711, 7.488, 14.296], [3.99, 8.551, 9.968], [0.885, 1.203, 10.2], [5.153, 6.782, 8.064], [8.458, 3.424, 8.204], [3.048, 1.569, 12.383], [2.932, 2.97, 9.118], [0.495, 8.187, 13.93], [5.375, 6.476, 6.467], [7.227, 8.397, 12.278], [8.534, 5.994, 7.964], [2.246, 8.741, 11.906], [9.028, 3.075, 6.706], [7.712, 0.702, 13.034], [9.973, 5.001, 9.815], [8.937, 9.77, 6.218], [9.077, 7.261, 10.762], [9.098, 7.178, 5.592], [3.725, 9.862, 5.613], [1.899, 6.135, 7.112], [10.02, 1.037, 9.311], [8.52, 4.809, 9.074], [6.983, 7.191, 13.402], [2.922, 4.879, 6.873], [5.168, 9.394, 6.236], [10.449, 7.977, 7.583], [7.844, 8.317, 10.761], [0.84, 8.941, 5.35], [6.569, 7.945, 9.834], [0.477, 1.169, 11.781], [0.81, 6.128, 12.021], [1.545, 1.459, 12.98], [6.382, 10.398, 5.803], [2.355, 1.893, 8.065], [2.403, 8.869, 10.302], [4.138, 2.462, 10.033], [7.149, 1.753, 12.012], [8.192, 1.866, 6.009], [4.226, 2.498, 11.677], [2.261, 3.598, 6.081], [1.652, 7.62, 9.51], [8.988, 4.465, 5.854], [10.024, 5.956, 11.129], [7.507, 4.73, 11.851], [4.174, 2.571, 24.124], [9.461, 5.137, 16.142], [2.885, 4.324, 24.494], [5.849, 4.775, 19.185], [1.509, 4.323, 23.024], [0.387, 9.573, 22.727], [8.166, 6.066, 22.533], [8.161, 9.568, 22.533], [7.655, 5.714, 18.843], [4.171, 9.571, 24.124], [1.114, 1.477, 16.644], [5.64, 6.072, 22.726], [5.325, 7.821, 24.545], [6.722, 4.133, 20.882], [2.913, 9.571, 22.541], [1.624, 3.221, 15.828], [8.852, 0.968, 17.021], [4.97, 2.898, 16.948], [9.16, 0.635, 19.941], [8.131, 7.82, 24.485], [4.723, 6.25, 19.789], [6.623, 2.222, 16.002], [1.508, 7.824, 23.026], [1.136, 9.905, 18.581], [2.88, 0.821, 24.496], [7.839, 9.552, 20.382], [7.1, 7.715, 20.928], [4.177, 6.071, 24.122], [6.794, 0.848, 20.91], [6.76, 4.323, 23.019], [6.85, 2.634, 18.695], [10.571, 7.824, 24.549], [5.327, 4.322, 24.546], [2.883, 7.824, 24.497], [1.495, 5.361, 15.311], [1.719, 7.784, 20.852], [9.419, 9.571, 24.117], [2.916, 6.075, 22.54], [0.389, 2.574, 22.728], [5.635, 9.574, 22.729], [10.4, 7.796, 17.16], [9.421, 2.572, 24.117], [6.883, 0.466, 17.218], [10.478, 1.063, 18.39], [5.323, 0.823, 24.548], [2.872, 6.233, 20.335], [8.13, 0.824, 24.482], [10.57, 0.822, 24.546], [0.496, 3.885, 19.619], [1.227, 2.01, 19.681], [8.132, 4.325, 24.494], [7.05, 9.484, 18.568], [6.752, 0.823, 23.016], [8.163, 2.58, 22.534], [0.625, 8.092, 19.131], [0.392, 6.074, 22.733], [10.574, 4.321, 24.548], [6.08, 4.66, 17.064], [1.506, 0.823, 23.024], [9.421, 6.07, 24.12], [1.248, 4.066, 17.676], [10.37, 5.926, 19.166], [6.755, 7.823, 23.016], [1.957, 4.531, 20.822], [0.6, 5.929, 17.113], [4.803, 0.913, 17.501], [6.895, 9.743, 15.743], [2.915, 2.569, 22.542], [8.64, 6.207, 20.458], [5.637, 2.574, 22.728], [8.086, 2.503, 20.325], [9.431, 2.919, 18.653], [3.525, 3.103, 15.611], [2.78, 9.94, 16.653], [10.264, 6.13, 14.036], [4.051, 1.585, 20.289], [9.375, 4.202, 20.813], [1.544, 0.05, 13.837], [9.303, 10.211, 14.672], [4.278, 3.551, 18.746], [2.158, 6.805, 18.437], [5.357, 10.045, 13.745], [3.105, 8.578, 14.392], [7.373, 7.321, 16.788], [4.268, 3.952, 12.24], [1.05, 2.637, 13.948], [8.104, 3.534, 16.99], [9.405, 8.161, 20.115], [3.698, 5.87, 13.645]]}, "notes_on_the_results": {"known_limit": "Where our DFT code holds a lanthanide's 4f shell in the core, it uses pslibrary's PAW files with an added f projector. That projector was set by agreement with VASP, so a repeat in VASP isn't wholly independent. "}, "run_times": ["melt and quench of 2 cells with the learned potential PET-MAD, 64 runs (161 atoms): 2,192 to 5,043 s each on 4 vCPUs (AMD EPYC, Intel Xeon).", "r²SCAN relaxation in our DFT code, 128 runs (161 atoms): 113 to 1,314 s each on 16 vCPUs (AMD EPYC, Intel Xeon).", "HSE06 single point in our DFT code, 4 runs (161 atoms): 537 to 1,134 s each on 16 vCPUs (AMD EPYC, Intel Xeon)."]}